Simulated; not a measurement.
{"property": "migration barrier of a dopant or an impurity", "host": "ZnS", "host_structure": "zinc-blende", "guest": "In", "defect": "interstitial In", "charge": 1, "unpaired_electrons": 0, "choice_of_charge": "A rough first look in r²SCAN tried the charges +3 and +1. This one was taken as the lowest of those over part of the gap. It needn't be the stable one at a given Fermi level.", "definition": "The highest point of the lowest path that was found on which the guest can travel without end in at least one direction, counted from the defect's lowest form (a form is a relaxed local minimum), at a fixed charge and spin. As for diffusion in equilibrium, the path needn't pass through that form, though a guest that starts there has to get out of it first. The guest may take a host atom's site while that atom stays beside it (within 3.3 Å for the lowest form, unless the path has a lower one, and about 4.7 Å on the way, or 0.3 Å more in the larger cell). It leaves out the energy to form the defect, and any trapping at others.", "method": "Plane-wave PAW DFT in our DFT code, on the host's r²SCAN lattice, with the supercell fixed and all atoms free. Forms were relaxed from many starts and joined by climbing-image elastic bands, in r²SCAN at 420 eV, in 64 sites with 2×2×2 k-points. The search then went on from its low forms and hops in 216 sites with one mean-value k-point. In all it took 164 relaxations and 100 bands in r²SCAN. r²SCAN's barrier is from single points on the deciding structures, at 520 eV with 2×2×2 k-points. HSE06's adds to each of those the change from r²SCAN to HSE06 in the 64-site cell, where both relaxed the forms and the bands. HSE06 had no search of its own. The barrier has no spin polarisation. Single points at 420 eV, with the searches' k-points, then tested the lowest form and the highest saddle against r²SCAN's triplet and, if that lay under 2.5 eV above, against a start with opposite spins. Warnings about magnetism can come from those. A charged cell has a uniform background, and no correction, which would nearly cancel in a barrier. There is no zero-point, thermal, spin–orbit or added dispersion term.", "known_errors": "Against measured barriers of interstitials, r²SCAN missed 13 in covalent semiconductors, mostly silicon, by 0.11 eV on average (at worst 0.75 too low); 5 of H, Li and He in TiO₂, SnO₂ and In₂O₃ by 0.42 eV on average (at worst 1.15 too low); and 10 loosely measured ones, most in nitrides, by 0.43 eV on average (at worst 1.15 too low). HSE06 did about as well. None was of a halogen or in HfO₂, ZrO₂ or Al₂O₃, and a measured barrier can include trapping or be along a harder direction. The search can miss a lower form or path. A second one, with other random starts and twice the effort, moved 3 of 97 barriers by over 0.1 eV. VASP, on the same structures, came within 0.02 eV of 18 r²SCAN barriers of closed-shell defects in hosts with a gap, on average, and 0.11 at worst.", "migration_barrier_eV": {"r2SCAN": 0.39, "HSE06": 0.33}, "r2SCAN_barrier_is_for_travel": "in all three dimensions, to within about 0.05 eV", "directions": {"about": "These are r²SCAN's as relaxed, and those by extent count from form A. Directions and planes are in the conventional cell, and stand for their equivalents, which together may span more dimensions than one path does. All but the lowest had a lighter search, and so are upper bounds.", "r2SCAN_barriers_by_extent_of_travel_eV": {"within the (1 1 1) plane": 0.39, "in all three dimensions": 0.39}, "if_it_never_rests_on_a_host_site": {"r2SCAN_barrier_eV": 0.14, "from_a_form_whose_r2SCAN_energy_is_eV": 0.25, "which_is": "In between the sites. Nearest to the guest are 1 S at 2.47 Å, 2 Zn at 2.54 to 2.68 Å, 2 S at 2.92 Å and 2 Zn at 3.01 Å."}}, "path": {"about": "Structures and energies here are r²SCAN's as relaxed, before the final single points, and energies count from form A. A letter stands for all of a form's copies by symmetry, and a hop may be taken either way. Up to five of the lowest forms are listed, with those on the path. Other atoms than those named may lie well off their sites.", "forms": {"A": {"r2SCAN_energy_eV": 0.0, "is": "In 0.4 Å from a site of Zn, with a displaced Zn atom 2.5 Å from it. Nearest to the guest are 1 Zn at 2.52 Å and 4 S at 2.61 Å."}, "B": {"r2SCAN_energy_eV": 0.14, "is": "In on a site of Zn, with a displaced Zn atom 2.5 Å from it. Nearest to the guest are 1 Zn at 2.46 Å and 3 S at 2.51 to 2.60 Å."}, "C": {"r2SCAN_energy_eV": 0.25, "is": "In between the sites. Nearest to the guest are 1 S at 2.47 Å, 2 Zn at 2.54 to 2.68 Å, 2 S at 2.92 Å and 2 Zn at 3.01 Å."}, "D": {"r2SCAN_energy_eV": 0.35, "is": "In between the sites. Nearest to the guest are 1 S at 2.42 Å, 1 Zn at 2.49 Å, 3 S at 2.91 to 3.00 Å and 2 Zn at 2.93 to 2.94 Å."}, "E": {"r2SCAN_energy_eV": 0.42, "is": "In between the sites. Nearest to the guest are 1 Zn at 2.51 Å, 2 S at 2.58 to 2.59 Å, 1 S at 2.88 Å and 2 Zn at 2.89 Å."}}, "hops": [{"hop": 1, "between": ["D", "C"], "largest_moves": "In by 1.3 Å", "r2SCAN_energies_along_it_eV": [0.36, 0.36, 0.36, 0.29, 0.26]}, {"hop": 2, "between": ["C", "C"], "largest_moves": "In by 1.4 Å", "r2SCAN_energies_along_it_eV": [0.25, 0.3, 0.37, 0.39, 0.37, 0.29, 0.25], "is_the_highest": true}], "a_sequence_of_hops_that_repeats": [1, 1, 2], "at_the_highest_saddle": "Nearest to the guest are 2 S at 2.61 Å, 3 Zn at 2.67 to 2.68 Å, 1 Zn at 2.94 Å and 2 S at 2.94 to 3.01 Å.", "r2SCAN_top_of_the_lowest_path_found_that_passes_through_A_as_relaxed_eV": 0.49}, "r2SCAN_as_relaxed_by_sites_in_the_supercell_eV": {"64": 0.49, "216": 0.39, "64, for the larger cell's form and saddle": 0.45}, "structures": {"about": "The cells are the host's r²SCAN ones. The atoms are those within 4.5 Å of the guest, in Å from it, as r²SCAN relaxed them. The saddle needn't lie beside the lowest form.", "space_group": "F-43m (216)", "conventional_cell_ang": [[5.389, 0.0, 0.0], [0.0, 5.389, 0.0], [0.0, 0.0, 5.389]], "supercell_ang": [[0.0, -16.167, 0.0], [-16.167, 0.0, 0.0], [0.0, 0.0, -16.167]], "lowest_form": ["In 0.00 0.00 0.00", "Zn 1.46 -1.46 1.45", "S -1.51 1.51 -1.51", "S -1.95 -1.23 1.22", "S 1.23 1.95 1.22", "S 1.23 -1.23 -1.95", "Zn -0.56 -2.53 2.53", "Zn 2.53 -2.53 -0.56", "Zn 2.53 0.56 2.53", "Zn -3.09 0.29 2.54", "Zn -0.29 3.09 2.54", "Zn -3.09 -2.54 -0.29", "Zn 2.54 0.29 -3.09", "Zn 2.54 3.09 -0.29", "Zn -0.29 -2.54 -3.09", "Zn -2.91 2.91 -0.22", "Zn -2.91 0.22 -2.91", "Zn -0.22 2.91 -2.91", "S 1.11 -1.11 3.82", "S 1.11 -3.82 1.11", "S 3.82 -1.11 1.11", "S -1.61 1.61 3.78", "S -1.61 -3.78 -1.61", "S 3.78 1.61 -1.61"], "highest_saddle": ["In 0.00 0.00 0.00", "S 2.56 0.13 -0.48", "S -0.13 -2.56 -0.48", "Zn 0.57 2.10 1.55", "Zn -2.10 -0.57 1.55", "Zn 1.29 -1.29 -1.96", "Zn -1.77 1.77 -1.54", "S -0.32 0.32 -2.90", "S -0.51 0.51 2.92", "S -3.23 0.46 -0.19", "S -0.46 3.23 -0.19", "Zn 3.74 -1.06 1.12", "Zn 1.06 -3.74 1.12", "S 2.29 -2.30 2.48", "Zn 1.00 -1.00 3.94", "Zn 3.74 1.73 -1.65", "Zn -1.73 -3.74 -1.65"]}, "warnings_in_any_run_including_those_set_aside": {"cutoff_below_recommended": "The cutoff of 420 eV is below the recommended 500 eV.", "neb_end_point": "The first end point is at least 0.154 eV higher than another geometry on the same side of the energy maximum, so the barrier from this end point is underestimated.", "lost_moment": "An atom or the cell lost its initial magnetic moment."}, "run_times": ["a first look at one charge, with several r²SCAN relaxations side by side, in our DFT code (65 atoms): 477 s on 16 vCPUs (AMD EPYC).", "a stretch of the search, which is many r²SCAN relaxations and elastic bands, in our DFT code, 8 runs (65 to 217 atoms): 1,948 to 6,887 s each on 16 vCPUs (AMD EPYC, Intel Xeon).", "r²SCAN single point, in our DFT code, 2 runs (65 atoms): 42 to 59 s each on 16 vCPUs (AMD EPYC).", "r²SCAN single point, at the higher cutoff and on the finer mesh, in our DFT code, 7 runs (217 atoms): 284 to 355 s each on 16 vCPUs (AMD EPYC).", "relaxations in r²SCAN and then in HSE06, in our DFT code, 2 runs (65 atoms): 156 to 193 s each on 16 vCPUs (AMD EPYC).", "elastic bands in r²SCAN and then in HSE06, with their ends' relaxations, in our DFT code, 5 runs (65 atoms): 719 to 1,129 s each on 16 vCPUs (AMD EPYC).", "HSE06 single point, in our DFT code (65 atoms): 124 s on 16 vCPUs (AMD EPYC).", "r²SCAN single points that test a closed shell against spin-polarised states, in our DFT code (217 atoms): 744 s on 16 vCPUs (AMD EPYC).", "r²SCAN and HSE06 single points that test a closed shell against spin-polarised states, in our DFT code, 2 runs (65 atoms): 718 to 922 s each on 16 vCPUs (AMD EPYC)."]}